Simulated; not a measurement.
{"formula": "C13H16O3", "space_group": "P2_1", "property": "Bader charges", "method": {"name": "r²SCAN+rVV10, with Bader's analysis of the density", "program": "our DFT code", "known_error": "In our tests on over 100 crystals, our DFT code's and VASP's mean charges of an element differed by 0.01 e in the median, and by about 0.3 e at most, in perchlorates, where our DFT code's match a calculation with all the electrons."}, "notes": ["Sites are numbered by element in the order of the structure's list, and are given only where an element's atoms differ by 0.05 e or more.", "A Bader charge is not an oxidation state: in a salt it's usually smaller, and in an alloy it also counts how the atoms share the space.", "Our own script averages the atoms' charges, and gives any maximum of the density on a bond between two like atoms of a non-metal or metalloid to those atoms.", "The remaining notes are on the crystal's structure and ground state.", "In a crystal of molecules, the gap in r²SCAN+rVV10 was typically 35 to 45% narrower than by G₀W₀ in our tests."], "values": {"mean_charges_e": {"C": 0.23, "H": 0.04, "O": -1.18}, "charges_of_unlike_sites_e": {"C1": -0.01, "C2": 0.39, "C3": 1.05, "C4": -0.09, "C5": 0.03, "C6": 1.6, "C7": -0.02, "C8": -0.05, "C9": 0.05, "C10": -0.01, "C11": 0.07, "C12": -0.03, "C13": -0.03, "H1": 0.11, "H2": 0.05, "H3": 0.09, "H4": 0.0, "H5": 0.01, "H6": -0.01, "H7": 0.07, "H8": 0.01, "H9": 0.03, "H10": 0.01, "H11": 0.0, "H12": 0.02, "H13": 0.09, "H14": 0.01, "H15": 0.04, "H16": 0.05, "O1": -1.1, "O2": -1.24, "O3": -1.19}, "mean_basin_volumes_Å3": {"C": 8.0, "H": 6.6, "O": 18.0}}, "structure": {"cell": {"a": 7.06, "b": 8.324, "c": 9.124, "beta": 92.27}, "sites": [["C", "2a", 0.0142, 0, 0.163], ["C", "2a", 0.0231, 0.1339, 0.4117], ["C", "2a", 0.1025, 0.5684, 0.7154], ["C", "2a", 0.1111, 0.8598, 0.2385], ["C", "2a", 0.1703, 0.1221, 0.1194], ["C", "2a", 0.1826, 0.3404, 0.3063], ["C", "2a", 0.2242, 0.9417, 0.899], ["C", "2a", 0.2226, 0.9002, 0.3542], ["C", "2a", 0.228, 0.0747, 0.3946], ["C", "2a", 0.273, 0.1847, 0.262], ["C", "2a", 0.3149, 0.0507, 0.0156], ["C", "2a", 0.3553, 0.1118, 0.5283], ["C", "2a", 0.4221, 0.1863, 0.9434], ["H", "2a", 0.0362, 0.6115, 0.4818], ["H", "2a", 0.0787, 0.4672, 0.9304], ["H", "2a", 0.0911, 0.7373, 0.2009], ["H", "2a", 0.099, 0.2221, 0.0618], ["H", "2a", 0.1095, 0.0031, 0.8374], ["H", "2a", 0.1678, 0.8318, 0.9459], ["H", "2a", 0.3041, 0.8135, 0.4191], ["H", "2a", 0.329, 0.9052, 0.8207], ["H", "2a", 0.3118, 0.0414, 0.6219], ["H", "2a", 0.349, 0.2389, 0.5586], ["H", "2a", 0.3282, 0.2535, 0.867], ["H", "2a", 0.4162, 0.9805, 0.0832], ["H", "2a", 0.4243, 0.1993, 0.2481], ["H", "2a", 0.4795, 0.2709, 0.0246], ["H", "2a", 0.4605, 0.6395, 0.1184], ["H", "2a", 0.5021, 0.082, 0.5064], ["O", "2a", 0.0318, 0.3074, 0.3898], ["O", "2a", 0.223, 0.4766, 0.2759], ["O", "2a", 0.274, 0.5698, 0.7154]], "relaxed_in": "r²SCAN+rVV10", "starting_structure": "a measured one from the Crystallography Open Database"}, "ground_state": {"method": "r²SCAN+rVV10", "program": "our DFT code", "energy_above_hull_meV_per_atom": 172, "magnetic_order": "none"}, "notes_on_the_results": {"notes": ["The remaining notes are on the crystal's structure and ground state.", "Its volume ends 7% smaller than in the measured structure from which it began. The calculation leaves out thermal and zero-point expansion."]}, "run_times": {"this_property": ["Our DFT code, r²SCAN+rVV10 single point with Bader charges (64 atoms, 72 k-points): 19 s on 16 vCPUs (AMD EPYC)."]}}